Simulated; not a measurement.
{"formula": "La2NiPdO6", "space_group": "R-3", "property": "altermagnetism and spin splitting", "method": {"name": "r²SCAN+U (U = 2.4 eV on Ni)", "program": "dft", "known_error": "Its classing of a given order agreed with a second analysis for all 137 antiferromagnets in our tests, so it is as sure as the calculated order and structure."}, "notes": ["The remaining notes are on the crystal's structure and ground state.", "In our tests on oxides of divalent Mn or Ni, the gap in r²SCAN with a U was mostly too narrow, by up to 1.8 eV.", "r²SCAN+U can choose the wrong magnetic order, or give one to a crystal that really has none."], "values": {"is_altermagnet": false, "largest_spin_moment_within_a_sphere_μB": 1.61}, "structure": {"cell": {"a": 5.651, "c": 13.242}, "sites": [["La", "6c", 0, 0, 0.25], ["Ni", "3a", 0, 0, 0], ["Pd", "3b", 0, 0, 0.5], ["O", "18f", 0.0033, 0.4247, 0.2502]], "relaxed_in": "r²SCAN+U (U = 2.4 eV on Ni)", "starting_structure": "a calculated one from the Open Quantum Materials Database"}, "ground_state": {"method": "r²SCAN+U", "program": "dft", "energy_above_hull_meV_per_atom": 8, "magnetic_order": "antiferromagnetic"}, "notes_on_the_results": {"notes": ["In the calculated order, spins are opposed in 1/3 of the Ni–Ni pairs at 5.49 Å and in 2/3 at 5.65 Å. The real crystal's pattern can be another.", "It isn't an altermagnet, since a translation takes one spin's atoms to the other's, which makes the two spins' bands the same at every k-point. None of the orders that were searched is one.", "The remaining notes are on the crystal's structure and ground state.", "The crystal lies 8 meV per atom above another structure of this formula, one from Alexandria in space group P2_1/c."]}}